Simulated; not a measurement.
{"formula": "Ra2V3HP6O22", "space_group": "P-1", "property": "relaxed structure and formation energy", "method": {"name": "r²SCAN+U (U = 1 eV on V)", "program": "dft", "known_error": "On oxides and halides with a U in our tests, it missed measured formation enthalpies by 0.03 eV per atom and volumes by 1% on average."}, "notes": ["DFT took every step of the relaxation. No distortion of lower symmetry was looked for, except any that an order of spins or orbitals brings, so the crystal may be unstable against one.", "The values with spin–orbit coupling rest on a further run, with no atom moved and the spins started along c. All the others leave it out.", "The hull is built from a list of measured and predicted phases of these elements, in the same method. Most of those were relaxed by a learned potential and then loosely by DFT, which in a few left the potential's cell as it was.", "The energies of the metals with a U, and of O₂, F₂ and Cl₂, each have a shift that is fitted to measured formation enthalpies.", "A label such as V1 counts that element's sites, in the structure's order.", "The formation energy is relative to bcc Ra, V's fitted energy, H₂ molecules, black P (measured enthalpies usually start from red P or else from white P, which lies higher) and O₂'s fitted energy.", "Our list of phases has no other structure of this formula, so none was compared.", "Nearly all the compounds of Ra from which the hull is built are copies of like elements' compounds, so a missing competing phase is likelier than usual.", "Radium has no stable isotope, so this crystal is radioactive.", "In our tests on oxides, the gap in r²SCAN with a U missed measured ones by 0.5 eV on average, and was about as often too wide as too narrow.", "r²SCAN+U can choose the wrong magnetic order, or give one to a crystal that really has none."], "caution": "Some of these results are doubtful; see the notes after them.", "values": {"formation_energy_eV_per_atom": -2.68, "energy_above_hull_meV_per_atom": 0, "band_gap_eV": 1.57, "gap_is_direct": false, "least_direct_gap_eV": 1.63, "density_g_per_cm3": 4.26, "volume_Å3_per_atom": 13.12, "magnetic_order": "ferromagnetic", "kind_of_order_is_decided_in_this_method": false, "net_moment_μB_per_formula_unit": 6.0, "formation_energy_with_spin_orbit_eV_per_atom": -2.679, "band_gap_with_spin_orbit_eV": 1.57, "dimensions_of_bonding": 3, "is_polar": false, "nearest_neighbours_Å": {"H–O": 1.19, "P–O": 1.5, "V–O": 1.93, "Ra–O": 2.75}, "neighbours": {"Ra": "8 O at 2.75 to 3.04 Å [1 more O at 3.34 Å]", "V1 and V2": "6 O at 1.93 to 2.11 Å [VO₆ octahedron, angles 85 to 94°]", "H": "2 O at 1.19 Å (180° apart)", "P1, P2 and P3": "4 O at 1.50 to 1.60 Å", "O1, O5 and O10": "1 P at 1.50 to 1.51 Å and 1 V at 1.93 to 2.01 Å (P–O–V 140 to 152°)", "O2, O3, O4, O7 and O11": "1 P at 1.53 to 1.54 Å, 1 V at 1.97 to 2.11 Å (P–O–V 125 to 140°) and 1 Ra at 2.75 to 3.04 Å", "O6": "1 P at 1.53 Å and 3 Ra (1 at 2.83, 1 at 2.95 and 1 at 3.03 Å)", "O8": "2 P at 1.60 Å (130° apart)", "O9": "1 H at 1.19 Å, 1 P at 1.57 Å and 1 V at 2.06 Å (P–O–V 147°)"}, "shortest_distances_of_other_pairs_Å": {"Ra–V": 3.93}, "lowest_mixture_of_other_formulas": [{"formula": "RaV2(P2O7)2", "space_group": "P-1", "share_of_atoms": 0.618, "formation_energy_eV_per_atom": -2.701, "structure_is_by_analogy": true}, {"formula": "Ra3V2(HPO4)6", "space_group": "R-3c", "share_of_atoms": 0.201, "formation_energy_eV_per_atom": -2.463, "structure_is_by_analogy": true}, {"formula": "Ra3V4(PO4)6", "space_group": "P2_1", "share_of_atoms": 0.181, "formation_energy_eV_per_atom": -2.803, "structure_is_by_analogy": true}], "energy_above_that_mixture_meV_per_atom": -8}, "structure": {"cell": {"a": 4.865, "b": 8.058, "c": 11.4, "alpha": 88.75, "beta": 88.79, "gamma": 86.95}, "sites": [["Ra", "2i", 0.2744, 0.9936, 0.3223], ["V", "1a", 0, 0, 0], ["V", "2i", 0.2838, 0.5045, 0.2962], ["H", "1h", 0.5, 0.5, 0.5], ["P", "2i", 0.1811, 0.7004, 0.5513], ["P", "2i", 0.23, 0.3045, 0.8433], ["P", "2i", 0.469, 0.2445, 0.0722], ["O", "2i", 0.004, 0.4317, 0.8119], ["O", "2i", 0.0776, 0.3246, 0.3724], ["O", "2i", 0.1421, 0.125, 0.8482], ["O", "2i", 0.1322, 0.6747, 0.4205], ["O", "2i", 0.241, 0.8013, 0.9697], ["O", "2i", 0.2669, 0.8774, 0.5697], ["O", "2i", 0.2965, 0.091, 0.0901], ["O", "2i", 0.3203, 0.3557, 0.9714], ["O", "2i", 0.4129, 0.5661, 0.5866], ["O", "2i", 0.4627, 0.3407, 0.1836], ["O", "2i", 0.4837, 0.3125, 0.7617]], "relaxed_in": "r²SCAN+U (U = 1 eV on V)", "before_relaxation": {"source": "a guess, made by putting other elements into another crystal's structure, with its cell estimated from like compounds, by learned potentials and a fit to DFT's volumes", "space_group": "P-1", "cell": {"a": 4.877, "b": 7.97, "c": 11.376, "alpha": 88.65, "beta": 89.17, "gamma": 87.01}, "sites": [["Ra", "2i", 0.2617, 0.9953, 0.3237], ["V", "1a", 0, 0, 0], ["V", "2i", 0.276, 0.5077, 0.2976], ["H", "1h", 0.5, 0.5, 0.5], ["P", "2i", 0.1887, 0.7053, 0.5526], ["P", "2i", 0.2361, 0.3007, 0.8412], ["P", "2i", 0.461, 0.2444, 0.0754], ["O", "2i", 0.0149, 0.4331, 0.8088], ["O", "2i", 0.0692, 0.3217, 0.3726], ["O", "2i", 0.1404, 0.1221, 0.8462], ["O", "2i", 0.1425, 0.6814, 0.4212], ["O", "2i", 0.2498, 0.8045, 0.9648], ["O", "2i", 0.2738, 0.8846, 0.5716], ["O", "2i", 0.2846, 0.0916, 0.0948], ["O", "2i", 0.3192, 0.352, 0.9705], ["O", "2i", 0.4204, 0.5693, 0.5866], ["O", "2i", 0.4483, 0.3434, 0.185], ["O", "2i", 0.4888, 0.3068, 0.7607]]}}, "notes_on_the_results": {"notes": ["The lowest orders that were compared lie within 1 meV per magnetic atom of each other, so in this method the crystal would order only below about 10 K, if at all, unless other pairs of spins couple more strongly.", "Through its 8 O, Ra shares edges with 2 Ra, 2 V and 2 P, and corners with 2 Ra, 1 V and 4 P. Through its 6 O, V1 shares edges with 2 Ra, and corners with 6 P. Through its 6 O, V2 shares an edge with 1 Ra, and corners with 1 Ra and 6 P. Through its 4 O, P1 shares edges with 2 Ra, and corners with 1 Ra and 3 V. Through its 4 O, P2 shares corners with 2 Ra, 3 V and 1 P (P–O–P 130°). Through its 4 O, P3 shares corners with 1 Ra, 3 V and 1 P (P–O–P 130°).", "The relaxed crystal is itself among the listed phases, one built by analogy with a form of Ba₂V₃HP₆O₂₂.", "The magnetic order is undecided, since the lowest states are too close to rank with confidence.", "Occupations of the d shells' natural orbitals, out of 1 for each spin, with U = 1 eV on V: V1, majority 0.99 × 2, 0.25, 0.19, 0.14 and minority 0.21, 0.17, 0.10, 0.06, 0.05; V2, majority 0.99 × 2, 0.24, 0.19, 0.14 and minority 0.20, 0.18, 0.10, 0.06 × 2.", "The electrons with a U may settle in several states, and this is the lowest that a search found in this cell.", "The band gap is indirect, from the zone-boundary point k = (0.5, 0, 0.5) to Γ. Both edges of the gap belong to the majority spin. The least direct gap within one spin lies at the zone-boundary point k = (0.5, 0, 0.5). Here k is in the reciprocal axes of the conventional cell."]}, "run_times": {"relaxation_and_ground_state": ["r²SCAN+U single point, 29 runs (spin-polarised): from 10 s (34 atoms, 12 k-points, light settings) to 10 min (68 atoms, 48 k-points) on 16 vCPUs, summing to 55 min.", "r²SCAN+U single point (34 atoms, 16 k-points, light settings): 1.8 min on 4 vCPUs (Intel Xeon).", "r²SCAN+U single point (136 atoms, 24 k-points, spin-polarised): 11 min on 32 vCPUs (Intel Xeon).", "r²SCAN+U search for the lowest filling of the orbitals, 2 runs (34 atoms, 6 k-points, spin-polarised, light settings): 57 s to 3.6 min each on 4 vCPUs (Intel Xeon).", "r²SCAN+U relaxation (34 atoms, 24 k-points, spin-polarised, 10 steps): 6.6 min on 16 vCPUs (Intel Xeon).", "r²SCAN+U single point with band energies, 3 runs (34 atoms, spin-polarised): from 79 s (16 k-points, bands at 14 k-points) to 5.6 min (96 k-points, bands at 86 k-points) on 16 vCPUs (Intel Xeon), summing to 12 min.", "r²SCAN+U+SOC single point with band energies (34 atoms, 16 k-points, bands at 14 k-points): 6.5 min on 16 vCPUs (Intel Xeon).", "Together these used 27 vCPU-hours."]}}